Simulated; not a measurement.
{"formula": "FeSb2F8", "space_group": "P-1", "property": "Raman spectrum", "method": {"name": "harmonic modes at Γ, from force constants by displacements in r²SCAN+U+rVV10", "program": "The DFT code, with our own scripts for the modes and their symmetries", "known_error": "In our tests on 11 magnets with a gap, ten of them with a U, half of 62 measured Raman lines were met within 1.2%, and nine in ten within 3.8%."}, "notes": ["Only a few kinds of bond are examined in naming a mode's motion, so it may also stretch others.", "Scattering by magnons is left out.", "The values leave out spin–orbit coupling.", "The remaining notes are on the crystal's structure and ground state.", "In our tests on five chlorides and bromides, the gap in r²SCAN with a U was up to 1.5 eV too narrow. We have tested no fluoride, whose gap may be several eV too narrow.", "r²SCAN+U+rVV10 can choose the wrong magnetic order, or give one to a crystal that really has none.", "With a U, an order of the d orbitals can distort a crystal far more than it really does."], "caution": "Some of these results are doubtful; see the notes after them.", "values": {"lines_allowed_by_symmetry": 15, "strongest_line_cm-1": null, "strongest_line_percent_of_area": null, "strongest_line_efficiency_1e-9_per_cm_per_sr": null, "total_efficiency_1e-9_per_cm_per_sr": null, "lines": [{"frequency_cm-1": 74, "symmetry": "Ag", "kinetic_energy_and_motion": "F 95%"}, {"frequency_cm-1": 102, "symmetry": "Ag", "kinetic_energy_and_motion": "Sb 56%, F 44%"}, {"frequency_cm-1": 111, "symmetry": "Ag", "kinetic_energy_and_motion": "F 50%, Sb 50%"}, {"frequency_cm-1": 122, "symmetry": "Ag", "kinetic_energy_and_motion": "F 70%, Sb 30%"}, {"frequency_cm-1": 124, "symmetry": "Ag", "kinetic_energy_and_motion": "Sb 54%, F 46%"}, {"frequency_cm-1": 168, "symmetry": "Ag", "kinetic_energy_and_motion": "F 81%, Sb 19%"}, {"frequency_cm-1": 213, "symmetry": "Ag", "kinetic_energy_and_motion": "F 97%"}, {"frequency_cm-1": 232, "symmetry": "Ag", "kinetic_energy_and_motion": "F 85%"}, {"frequency_cm-1": 248, "symmetry": "Ag", "kinetic_energy_and_motion": "F 80%, Sb 20%"}, {"frequency_cm-1": 258, "symmetry": "Ag", "kinetic_energy_and_motion": "F 90%"}, {"frequency_cm-1": 304, "symmetry": "Ag", "kinetic_energy_and_motion": "F 85%; stretches Sb–F"}, {"frequency_cm-1": 342, "symmetry": "Ag", "kinetic_energy_and_motion": "F 100%"}, {"frequency_cm-1": 432, "symmetry": "Ag", "kinetic_energy_and_motion": "F 96%; stretches Sb–F and Fe–F"}, {"frequency_cm-1": 470, "symmetry": "Ag", "kinetic_energy_and_motion": "F 90%; stretches Sb–F"}, {"frequency_cm-1": 549, "symmetry": "Ag", "kinetic_energy_and_motion": "F 92%; stretches Sb–F"}], "optical_modes_by_where_symmetry_allows_them": {"Raman": "15Ag", "infrared": "15Au"}}, "structure": {"cell": {"a": 5.102, "b": 5.735, "c": 5.905, "alpha": 73.57, "beta": 74.88, "gamma": 77.75}, "sites": [["Fe", "1a", 0, 0, 0], ["Sb", "2i", 0.314, 0.34, 0.3344], ["F", "2i", 0.0926, 0.6309, 0.5861], ["F", "2i", 0.2233, 0.6396, 0.0537], ["F", "2i", 0.2405, 0.0575, 0.6688], ["F", "2i", 0.2762, 0.1209, 0.1432]], "relaxed_in": "r²SCAN+U+rVV10 (U = 2.5 eV on Fe)", "starting_structure": "a calculated one from the Alexandria database"}, "ground_state": {"method": "r²SCAN+U+rVV10", "program": "dft", "energy_above_hull_meV_per_atom": 24, "magnetic_order": "antiferromagnetic"}, "notes_on_the_results": {"notes": ["The lines' areas aren't calculated. The DFT code gives a magnet's only in a GGA, and in PBEsol without a U this one has no gap, or almost none.", "In its harmonic spectrum, by frozen waves, a mode at Γ or on the zone's boundary is too soft, beside the calculation's noise, to be sure of its frequency or that it's real.", "The remaining notes are on the crystal's structure and ground state.", "The crystal's relaxation began in space group C2/m with 11 atoms in the primitive cell, and didn't keep that symmetry."]}, "run_times": {"this_property": ["r²SCAN+U+rVV10 finite-difference Γ-point phonons with their ground state (22 atoms, 32 k-points, spin-polarised): 14 min on 16 vCPUs (AMD EPYC).", "PBEsol single point (22 atoms, 32 k-points, spin-polarised): 29 s on 4 vCPUs (Intel Xeon).", "Together these used 3.7 vCPU-hours."]}}